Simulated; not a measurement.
{"title": "Ligand's decomposition on a metal, on bare W(110): first NMe₂ is adsorbed alone; and in this step it breaks at its C–H bond", "sort": "ligand's decomposition on a metal", "process": "Steps of this sort occur in chemical vapour and atomic layer deposition. These molecules and this surface are one of many combinations that were calculated for comparison, and need not be a working process.", "equation": "NMe₂* → MeN=CH₂* + H*", "notation": "A star marks what is bound to the surface.", "surface": "bare W(110), carrying the product of HNMe₂ → NMe₂* + H", "molecules": ["HNMe₂, dimethylamine"], "series": [{"series": "on several surfaces: first NMe₂ is adsorbed alone; and in this step it breaks at its C–H bond", "what_changes": "the surface", "here": "bare W(110)"}, {"series": "on bare W(110): first L is adsorbed alone; and in this step it breaks at its C–H bond", "what_changes": "the ligand L", "here": "NMe₂"}], "method": {"slab": "The slab was cut from the bulk crystal, with 4 atomic layers. The lowest 2 are held at the bulk's places. The cell has r²SCAN+rVV10's own lattice constants. For this record DFT relaxed all but the 32 held atoms of the slab's 73 (W₆₄C₂H₆N), in a periodic cell of 10.95 by 10.95 Å at 109° (1.13 nm²) that is 22.5 Å high.", "dft": "Plane-wave PAW DFT in our DFT code, with a cutoff of 510 eV (around which the plane waves fade out), a 3×3 mesh of k-points centred on Γ, Gaussian smearing of 0.2 eV and a dipole correction. Structures were converged on r²SCAN+rVV10's own forces, to 0.03 eV/Å unless a doubt says otherwise, by our optimiser, in which a learned potential only chooses the next point. Each energy is then a single point with a search for lower electronic states, magnetic ones included. The values in rev-vdW-DF2 and RPBE are such single points on r²SCAN+rVV10's structures, and not those methods' own minima or saddles. RPBE has no dispersion term, so can put a state that dispersion binds, as it does a large adsorbed molecule, far too high.", "search": "Paths were searched with the potential PET-MAD (PET-MAD-S 1.6, learned from r²SCAN without spin), with D3(BJ) added. From 9 choices of reacting atoms it relaxed 205 poses with the bonds half made, tried to climb from 17 of them to saddles, and drove the bonds from 20 other starts, and found 27 paths, repeats included. The choices were of these sorts: with the ligand's H brought to a W atom bonded to ten W; with the ligand's H brought to a W atom bonded to one N and ten W. A second learned potential made 139 further searches for saddles. 8 of the lowest paths were then tried in DFT. The record gives one that runs downhill from the gas if there is one, and otherwise the lowest, preferring those without side reactions. Each saddle has a negative curvature in DFT, and was followed down on both sides. A lower path, or another reaction altogether, may exist.", "zero_point_terms": "They are harmonic, from the vibrations of 11 atoms at and around the reacting bonds, with all the others held. Each is for r²SCAN+rVV10's own states, and needn't suit a method whose value is between others.", "warnings": "The optimiser's points go through the program's interface for dynamics, which can warn of a trajectory's energy whenever the search jumps to an unrelated structure. A real change of electronic state at a given structure shows against its single point, and is then listed as a doubt."}, "known_errors": ["This sort of step passed our check against measurements. Against 3 measured barriers to breaking a C–H bond of an alkyl or of formate, on Cu and Al, with zero-point terms added, r²SCAN+rVV10 was off by 0.17 eV on average (16% of their mean size), and too low in each. On the same structures the error was 0.20 eV (19%) in rev-vdW-DF2, 0.23 eV (22%) in RPBE. Of 2 differences over 0.3 eV between those cases, r²SCAN+rVV10 had the right sign in 2, and was off by 0.21 eV (30%) on average. One reference rests on a desorption peak with an assumed prefactor, and no other bond or metal was checked.", "In 97 random steps of this kind, searched with one potential, a second search with twice the tries found a path more than 0.1 eV lower, or one with no barrier, in 16, where barriers averaged 0.9 eV. Three slower ones hadn't ended, and neither search can find a mechanism that wasn't among its routes.", "On our structures, mostly of non-metals, VASP's single points repeated 133 of r²SCAN+rVV10's barriers to 0.008 eV on average (1% of their mean size), and 159 reaction energies to 0.012 eV (1%). A finer k-mesh moved such values by under 0.01 eV on average (under 1%), and by 0.17 eV at most.", "Energies are electronic ones, extrapolated to no smearing, with no zero-point, thermal or entropy terms and no spin–orbit coupling. They hold for this slab and coverage, and the slab's size wasn't varied for this case."], "reacting_bonds": {"site_and_mechanism": "with the ligand's H brought to a W atom bonded to one N and ten W (as the search began, since a pair that it drew together doesn't meet on the path)", "bonds_to_break": ["C65–H68"], "pairs_that_the_search_drew_together": ["H68–W64"], "bonds_free_to_break_or_stay": ["N66–W52", "N66–W64"]}, "outcome": "One saddle was found on the path.", "values": [{"quantity": "barrier", "definition": "The energy of the saddle less that of the surface before the step.", "eV": {"r²SCAN+rVV10": 0.5, "rev-vdW-DF2": 0.5, "RPBE": 0.55}, "agreement": "The slab's 2 methods with dispersion span 0.00 eV, or 0% of r²SCAN+rVV10's value.", "zero_point_term_to_add_eV": {"r²SCAN+rVV10": -0.15}}, {"quantity": "reverse barrier", "definition": "The energy of the saddle less that of the path's end.", "eV": {"r²SCAN+rVV10": 1.49, "rev-vdW-DF2": 1.3, "RPBE": 1.27}, "agreement": "The slab's 2 methods with dispersion span 0.19 eV, or 13% of r²SCAN+rVV10's value.", "zero_point_term_to_add_eV": {"r²SCAN+rVV10": 0.02}}, {"quantity": "reaction energy", "definition": "The energy of the path's end less that of the surface before the step. It's negative where the step releases energy. The product is the minimum in which this path ends, and may not be the lowest.", "eV": {"r²SCAN+rVV10": -0.99, "rev-vdW-DF2": -0.81, "RPBE": -0.72}, "agreement": "The slab's 2 methods with dispersion agree on the sign, and span 0.18 eV, or 18% of r²SCAN+rVV10's value. RPBE, without dispersion, has the same sign as r²SCAN+rVV10.", "zero_point_term_to_add_eV": {"r²SCAN+rVV10": -0.17}}, {"quantity": "reaction energy to the lowest product found", "definition": "The same equation's energy, to the lowest product of a separate search over sites and conformers, which a learned potential proposed and DFT relaxed. No path to that product was calculated. This case's series take this value. Its route or site, before it relaxed: with the ligand's H brought to a W atom bonded to one N and ten W. In it C65 is bonded to H70, H68, N66, W59, W63 and W64; N66 is bonded to C65, C67, W64 and W60; H69 is bonded to W51, W63 and W52.", "eV": {"r²SCAN+rVV10": -1.12, "rev-vdW-DF2": -0.91, "RPBE": -0.82}, "agreement": "The slab's 2 methods with dispersion agree on the sign, and span 0.21 eV, or 19% of r²SCAN+rVV10's value. RPBE, without dispersion, has the same sign as r²SCAN+rVV10."}], "rate_constants": {"about": "log₁₀ of rates in s⁻¹ over one saddle at one site, by harmonic transition-state theory. Each takes its method's energies, and r²SCAN+rVV10's quantum vibrations of the atoms that the zero-point terms cover, with those under 50 cm⁻¹ raised to that. The spread is that of the methods with dispersion. It isn't the whole error, since tunnelling, other paths, anharmonic motion and the other atoms' entropy are left out. None is given where a barrier is too low for the theory, or from a molecule that the method binds by under 3kT. They haven't been checked against measurements, and aren't rates of growth or etching.", "tables": [{"of": "From the surface before the step over the saddle.", "rates": [{"celsius": 100, "log10_per_second": {"r²SCAN+rVV10": 7.6, "rev-vdW-DF2": 7.7, "RPBE": 7.0}, "spread_in_decades": 0.1}, {"celsius": 200, "log10_per_second": {"r²SCAN+rVV10": 8.7, "rev-vdW-DF2": 8.8, "RPBE": 8.2}, "spread_in_decades": 0.1}, {"celsius": 300, "log10_per_second": {"r²SCAN+rVV10": 9.4, "rev-vdW-DF2": 9.5, "RPBE": 9.0}, "spread_in_decades": 0.1}, {"celsius": 400, "log10_per_second": {"r²SCAN+rVV10": 9.9, "rev-vdW-DF2": 10.0, "RPBE": 9.6}, "spread_in_decades": 0.1}]}, {"of": "Backwards from the path's end over the saddle.", "rates": [{"celsius": 100, "log10_per_second": {"r²SCAN+rVV10": -7.8, "rev-vdW-DF2": -5.3, "RPBE": -4.8}, "spread_in_decades": 2.5}, {"celsius": 200, "log10_per_second": {"r²SCAN+rVV10": -3.5, "rev-vdW-DF2": -1.4, "RPBE": -1.1}, "spread_in_decades": 2.1}, {"celsius": 300, "log10_per_second": {"r²SCAN+rVV10": -0.6, "rev-vdW-DF2": 1.1, "RPBE": 1.4}, "spread_in_decades": 1.7}, {"celsius": 400, "log10_per_second": {"r²SCAN+rVV10": 1.4, "rev-vdW-DF2": 2.8, "RPBE": 3.1}, "spread_in_decades": 1.4}]}]}, "states": {"about": "All of these are r²SCAN+rVV10's, unless a key names another method. An atom's number is its place in the cell, and a bonded neighbour is any atom within about 1.3 times the sum of the covalent radii, which at a saddle can be a mere contact. Energies count from the surface before the step, with any arriving gas far away. An imaginary wavenumber is from DFT's curvature along a direction that the optimiser's model gave, so its size is a lower limit. A d band's centre is taken from 10 eV below the Fermi level to 5 eV above. The dipole is the whole cell's, and is positive where its positive end is on top.", "in_order": [{"state": "the surface before the step", "is": "a minimum", "energy_eV": 0.0, "lengths_Å": {"C65–H68": 1.1, "H68–W64": 3.25, "N66–W52": 2.2, "N66–W64": 2.2}, "bonded_neighbours_Å": {"W52": "N66 2.20, 10 W at 2.71 to 3.20", "W64": "N66 2.20, 10 W at 2.71 to 3.20", "C65": "H70 1.10, H69 1.10, H68 1.10, N66 1.48", "N66": "C65 1.48, C67 1.48, W52 2.20, W64 2.20", "H68": "C65 1.10"}, "bader_charges_e": {"W52": 0.28, "W64": 0.27, "C65": 0.35, "N66": -1.2, "H68": -0.06}, "work_function_eV": 4.28, "d_band_centres_from_the_fermi_level_eV": {"W52": -0.24, "W64": -0.24}, "dipole_e_Å": 0.5}, {"state": "the path's start", "is": "a minimum", "energy_eV": 0.0, "lengths_Å": {"C65–H68": 1.1, "H68–W64": 3.24, "N66–W52": 2.2, "N66–W64": 2.2}}, {"state": "the saddle", "is": "a saddle", "energy_eV": 0.5, "lengths_Å": {"C65–H68": 1.46, "H68–W64": 2.76, "N66–W52": 2.22, "N66–W64": 2.16}, "imaginary_wavenumber_per_cm": 1100, "bonded_neighbours_Å": {"W52": "N66 2.22, 10 W at 2.71 to 3.19", "W64": "N66 2.16, 10 W at 2.66 to 3.22", "C65": "H69 1.10, H70 1.10, N66 1.46, W63 2.37", "N66": "C65 1.46, C67 1.48, W64 2.16, W52 2.22", "H68": "W63 1.82"}, "bader_charges_e": {"W52": 0.25, "W64": 0.31, "C65": 0.1, "N66": -1.21, "H68": -0.13}, "work_function_eV": 4.36, "dipole_e_Å": 0.45, "other_bonds_since_the_reactants": "W63–C65 and W63–H68 formed"}, {"state": "the path's end", "is": "a minimum", "energy_eV": -0.99, "lengths_Å": {"C65–H68": 3.16, "H68–W64": 3.73, "N66–W52": 2.11, "N66–W64": 2.25}, "bonded_neighbours_Å": {"W52": "N66 2.11, 10 W at 2.69 to 3.33", "W64": "N66 2.25, 10 W at 2.71 to 3.19", "C65": "H70 1.11, H69 1.12, N66 1.47, W63 2.22, W51 2.46", "N66": "C67 1.47, C65 1.47, W52 2.11, W64 2.25", "H68": "W59 1.91, W58 2.02, W63 2.07"}, "bader_charges_e": {"W52": 0.29, "W64": 0.25, "C65": -0.17, "N66": -1.22, "H68": -0.49}, "work_function_eV": 4.36, "dipole_e_Å": 0.45, "other_bonds_since_the_reactants": "W51–C65, W58–H68, W59–H68 and W63–C65 formed"}]}, "structures": {"about": "Positions in Å of the reacting groups and the atoms that hold them, with the vacuum along +z. The slab is periodic in its plane, so two bonded atoms may be printed a cell apart. The minima and saddles are r²SCAN+rVV10's.", "the path's start": "W51 5.48 -0.01 12.63; W52 4.55 2.55 12.73; W58 0.91 -2.59 12.64; W59 -0.01 0.01 12.63; W63 2.74 -0.04 12.61; W64 1.84 2.61 12.73; C65 3.15 1.41 15.36; N66 3.19 2.58 14.46; C67 3.24 3.75 15.36; H68 3.06 0.46 14.82; H69 4.07 1.34 15.95; H70 2.29 1.48 16.03", "the saddle": "W51 5.51 -0.02 12.64; W52 4.55 2.54 12.73; W58 0.91 -2.60 12.63; W59 0.00 0.01 12.65; W63 2.75 -0.06 12.69; W64 1.82 2.67 12.69; C65 2.85 0.93 14.84; N66 3.10 2.30 14.39; C67 3.16 3.22 15.54; H68 1.72 0.32 14.14; H69 3.73 0.40 15.21; H70 2.12 0.95 15.66", "the path's end": "W51 5.44 -0.01 12.71; W52 4.60 2.65 12.66; W58 0.91 -2.60 12.65; W59 -0.03 0.00 12.65; W63 2.72 -0.10 12.66; W64 1.86 2.58 12.73; C65 3.81 0.72 14.42; N66 3.40 2.12 14.32; C67 3.29 2.80 15.62; H68 1.20 -0.94 13.78; H69 4.82 0.61 14.89; H70 3.15 0.13 15.08"}, "run_times": ["search for the lowest product with the learned potential PET-MAD and D3(BJ), 2 runs (73 to 74 atoms): 142 to 162 s each on 16 vCPUs (AMD EPYC).", "first guesses at the step's saddles with the learned potential PET-MAD and D3(BJ), 2 runs (73 to 74 atoms): 130 to 223 s each on 16 vCPUs (AMD EPYC, Intel Xeon).", "relaxations with a learned potential, and not DFT, 2 runs (73 atoms): 22 to 27 s each on one shared H100.", "checks of the proposed structures with the learned potential PET-MAD and D3(BJ), 3 runs (73 to 74 atoms): 16 to 48 s each on 8 vCPUs (AMD EPYC).", "r²SCAN+rVV10 relaxation in our DFT code, with the learned potential PET-MAD choosing the steps, 9 runs (64 to 73 atoms): 97 to 699 s each on 16 vCPUs (AMD EPYC, Intel Xeon).", "r²SCAN+rVV10 single point in our DFT code, with a search for lower electronic states, 12 runs (64 to 73 atoms): 420 to 1,649 s each on 16 vCPUs (AMD EPYC, AMD EPYC 9755, Intel Xeon).", "r²SCAN+rVV10 relaxation of a molecule in our DFT code, with the learned potential PET-MAD choosing the steps (10 atoms): 24 s on 8 vCPUs (AMD EPYC).", "r²SCAN+rVV10 single point of a molecule in our DFT code, with a search for lower electronic states (10 atoms): 20 s on 8 vCPUs (AMD EPYC).", "search for the step's paths with the learned potential PET-MAD and D3(BJ) (73 atoms): 1,038 s on 16 vCPUs (Intel Xeon).", "searches for saddles and their ends with a learned potential, and not DFT, 3 runs (73 atoms): 19 to 118 s each on one shared H100.", "turning groups about their bonds, with no energies: 2 s on 4 vCPUs (AMD EPYC).", "r²SCAN+rVV10 search for saddles and their ends in our DFT code, with the learned potential PET-MAD choosing the steps (73 atoms): 3,268 s on 16 vCPUs (Intel Xeon).", "rev-vdW-DF2 single point in our DFT code, with a search for lower electronic states, 2 runs (73 atoms): 701 to 1,004 s each on 16 vCPUs (Intel Xeon, Intel Xeon 6975P-C).", "RPBE single point in our DFT code, with a search for lower electronic states, 2 runs (73 atoms): 269 to 287 s each on 16 vCPUs (AMD EPYC).", "rev-vdW-DF2 single points on 2 structures in our DFT code, with a search for lower electronic states (73 atoms): 553 s on 16 vCPUs (AMD EPYC).", "RPBE single points on 2 structures in our DFT code, with a search for lower electronic states (73 atoms): 584 s on 16 vCPUs (AMD EPYC).", "r²SCAN+rVV10 force constants by finite differences in our DFT code, 3 runs (73 atoms): 1,732 to 2,502 s each on 16 vCPUs (AMD EPYC, Intel Xeon, Intel Xeon 6975P-C)."]}